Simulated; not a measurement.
{"formula": "NaAu3HfTe4", "space_group": "P-43m", "property": "Mössbauer parameters", "of": {"nucleus": "197Au"}, "method": {"name": "r²SCAN+rVV10", "program": "dft", "known_error": "Those of linear gold(I) were 11 to 38% too small, and those of square-planar gold(III) up to 1.9 mm/s off, most of all where the measured one is near zero."}, "notes": ["Spin–orbit coupling is left out, which can move the gradients at and beside Au, Hf and Te. In our tests it moved some heavy elements' by next to nothing, and Bi's in Bi₂Se₃ by over half.", "The remaining notes are on the crystal's structure and ground state.", "Without spin–orbit coupling, a narrow gap in r²SCAN+rVV10 of a compound of Sb, Te, Hg or Tl can be too wide as well as too narrow."], "values": {"sites": {"Au": {"isomer_shift_mm_per_s": null, "quadrupole_splitting_mm_per_s": -0.97, "Vzz_1e21_V_per_m2": -9.15, "asymmetry": 0, "Vzz_axis": "along ⟨100⟩"}}}, "structure": {"cell": {"a": 6.491}, "sites": [["Na", "1a", 0, 0, 0], ["Au", "3c", 0, 0.5, 0.5], ["Hf", "1b", 0.5, 0.5, 0.5], ["Te", "4e", 0.2577, 0.2577, 0.2577]], "relaxed_in": "r²SCAN+rVV10", "starting_structure": "a calculated one from the Open Quantum Materials Database"}, "ground_state": {"method": "r²SCAN+rVV10", "program": "dft", "energy_above_hull_meV_per_atom": 103, "magnetic_order": "none"}, "notes_on_the_results": {"notes": ["The parameters are for atoms at rest. Velocities are for the γ ray of 77.3 keV. The splitting has the sign of eQVzz, for the ground level's tabulated quadrupole moment Q of +547 mb (Stone, IAEA, INDC(NDS)-0833, 2021).", "At Au the isomer shift comes out as −0.52 mm/s.", "By Löwdin's projections in the DFT code, Au's d orbitals hold 9.78 electrons, and dxy + dx²−y² − (dxz + dyz)/2 − dz² is +0.03, with z along the axis of Vzz. These counts move charge from anions to cations, so they compare only between sites with like neighbours, and to about 0.03 electron. A positive imbalance makes Vzz more positive, but uneven p orbitals, which aren't counted, often outweigh it.", "The isomer shift is against a source in Pt, from the density at the nucleus by a straight line that is fitted to the measured shifts of 12 sites. It misses those by nearly a fifth of their range, so the shift isn't given as a value."]}, "run_times": {"this_property": ["r²SCAN+rVV10 single point with electric field gradients (9 atoms, 128 k-points): 25 s on 4 vCPUs (Intel Xeon).", "r²SCAN+rVV10 single point (9 atoms, 128 k-points): 29 s on 4 vCPUs (Intel Xeon).", "Together these used 3.6 vCPU-minutes."]}}